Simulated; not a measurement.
{"formula": "PbCd4Te5", "space_group": "Imm2", "property": "Bader charges", "method": {"name": "r²SCAN+rVV10, with Bader's analysis of the density", "program": "our DFT code", "known_error": "In our tests on over 100 crystals, our DFT code's and VASP's mean charges of an element differed by 0.01 e in the median, and by about 0.3 e at most, in perchlorates, where our DFT code's match a calculation with all the electrons."}, "notes": ["Sites are numbered by element in the order of the structure's list, and are given only where an element's atoms differ by 0.05 e or more.", "A Bader charge is not an oxidation state: in a salt it's usually smaller, and in an alloy it also counts how the atoms share the space.", "Our own script averages the atoms' charges, and gives any maximum of the density on a bond between two like atoms of a non-metal or metalloid to those atoms.", "The values leave out spin–orbit coupling.", "The remaining notes are on the crystal's structure and ground state.", "Without spin–orbit coupling, the gap in r²SCAN+rVV10 of a compound of Pb, Bi or Po can be far wider than the real one, as it is in PbTe and Bi₂Te₃.", "With spin–orbit coupling a gap in r²SCAN+rVV10 is usually too narrow, so it needn't be nearer the real one than the gap without."], "values": {"mean_charges_e": {"Pb": 0.74, "Cd": 0.61, "Te": -0.64}, "charges_of_unlike_sites_e": {"Te1": -0.67, "Te2": -0.65, "Te3": -0.6}, "mean_basin_volumes_Å3": {"Pb": 35.3, "Cd": 24.8, "Te": 46.6}}, "structure": {"cell": {"a": 4.626, "b": 24.133, "c": 6.588}, "sites": [["Pb", "2a", 0, 0, 0], ["Cd", "4d", 0, 0.2072, 0.003], ["Cd", "4d", 0, 0.3937, 0.9945], ["Te", "2b", 0, 0.5, 0.1902], ["Te", "4d", 0, 0.1119, 0.2516], ["Te", "4d", 0, 0.3009, 0.2572]], "relaxed_in": "r²SCAN+rVV10", "starting_structure": "a calculated one from the Alexandria database"}, "ground_state": {"method": "r²SCAN+rVV10", "program": "our DFT code", "energy_above_hull_meV_per_atom": 77, "magnetic_order": "none"}, "run_times": {"this_property": ["Our DFT code, r²SCAN+rVV10 single point with Bader charges (10 atoms, 120 k-points): 2.0 min on 4 vCPUs (Intel Xeon)."]}}